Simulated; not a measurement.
{"formula": "FeRuPt14", "space_group": "Amm2", "property": "Bader charges", "method": {"name": "r²SCAN, with Bader's analysis of the density", "program": "our DFT code", "known_error": "In our tests on over 100 crystals, our DFT code's and VASP's mean charges of an element differed by 0.01 e in the median, and by about 0.3 e at most, in perchlorates, where our DFT code's match a calculation with all the electrons."}, "notes": ["Sites are numbered by element in the order of the structure's list, and are given only where an element's atoms differ by 0.05 e or more.", "A Bader charge is not an oxidation state: in a salt it's usually smaller, and in an alloy it also counts how the atoms share the space.", "Our own script averages the atoms' charges, and gives any maximum of the density on a bond between two like atoms of a non-metal or metalloid to those atoms.", "Electrons between the atoms, as in an electride, count as an atom's unless the density has a maximum there.", "The values leave out spin–orbit coupling.", "The remaining notes are on the crystal's structure and ground state.", "r²SCAN puts the magnetic metals Cr, Fe and Co too low in energy beside many of their compounds, so one that has been made can seem unstable, most of all where that element is among its competing phases.", "The magnetic orders were compared without spin–orbit coupling, which is strong on Ru, and can change which is lowest.", "r²SCAN can give a metal moments that are too large, or that the real one lacks, and can choose the wrong order."], "values": {"mean_charges_e": {"Fe": 1.01, "Ru": 0.41, "Pt": -0.1}, "charges_of_unlike_sites_e": {"Pt1": -0.06, "Pt2": -0.05, "Pt3": -0.08, "Pt4": -0.04, "Pt5": -0.23, "Pt6": -0.03, "Pt7": -0.13}, "mean_basin_volumes_Å3": {"Fe": 9.6, "Ru": 13.6, "Pt": 15.6}}, "structure": {"cell": {"a": 9.172, "b": 5.514, "c": 9.559}, "sites": [["Fe", "2a", 0, 0, 0], ["Ru", "2a", 0, 0, 0.4997], ["Pt", "2b", 0.5, 0, 0.164], ["Pt", "2b", 0.5, 0, 0.6644], ["Pt", "4c", 0.2449, 0, 0.8357], ["Pt", "4c", 0.2465, 0, 0.3356], ["Pt", "4d", 0, 0.2496, 0.2538], ["Pt", "4e", 0.5, 0.2499, 0.9146], ["Pt", "8f", 0.2401, 0.2494, 0.0829]], "relaxed_in": "r²SCAN", "starting_structure": "a calculated one from the Alexandria database"}, "ground_state": {"method": "r²SCAN", "program": "our DFT code", "energy_above_hull_meV_per_atom": 63, "magnetic_order": "antiferromagnetic"}, "run_times": {"this_property": ["Our DFT code, r²SCAN single point with Bader charges (32 atoms, 480 k-points, spin-polarised): 29 min on 16 vCPUs (Intel Xeon)."]}}